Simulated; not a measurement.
{"formula": "Ba2Nd2Fe4O11", "space_group": "Cmmm", "property": "electronic permittivity and Born charges", "method": {"name": "HSE06 perturbation theory, with the ions held, on the structure from r²SCAN+U (U = 2.5 eV on Fe), in its magnetic order", "program": "our DFT code", "known_error": "In our tests of HSE06 on 15 magnetic insulators, beside four in which it gave no value or didn't finish, the electronic permittivity was typically 6% from the measured one, and no crystal's mean error was much over 10%, except in two compounds of Eu, whose values were 20 and 51% too high, but no tested crystal had 4f in the core."}, "notes": ["The indices and the reflectance, at normal incidence, hold well below the gap and above the vibrations, and the polarisability is by Clausius and Mossotti's relation. A single permittivity is a mean over directions, and the single index and the reflectance follow from the mean electronic permittivity. The principal indices are listed lowest first, and the birefringence is their spread.", "Tensors have x along a and y in the plane of a and b, and a Born tensor is that of the atom at its site's listed position, with a row for each direction of the field. An element's sites are numbered in the structure's order.", "The structure's stability wasn't tested in HSE06.", "The remaining notes are on the crystal's structure and ground state.", "Nd is calculated as trivalent, with its 4f electrons held in the core, so their moment and levels are left out. Its PAW file is pslibrary's, regenerated with an added f projector that was set by agreement with VASP.", "In our tests on oxides, the gap in r²SCAN with a U missed measured ones by 0.5 eV on average, and was about as often too wide as too narrow.", "r²SCAN+U can choose the wrong magnetic order, or give one to a crystal that really has none."], "structure": {"cell": {"a": 7.988, "b": 15.589, "c": 3.906}, "sites": [["Ba", "4e", 0.25, 0.25, 0], ["Nd", "4g", 0.27, 0, 0], ["Fe", "4j", 0, 0.125, 0.5], ["Fe", "4j", 0, 0.3761, 0.5], ["O", "2c", 0.5, 0, 0.5], ["O", "4i", 0, 0.0922, 0], ["O", "4i", 0, 0.3817, 0], ["O", "4j", 0, 0.2473, 0.5], ["O", "8q", 0.2411, 0.1055, 0.5]], "relaxed_in": "r²SCAN+U (U = 2.5 eV on Fe)", "starting_structure": "a calculated one from the Materials Project"}, "values": {"electronic_permittivity": 5.11, "refractive_index": 2.26, "principal_refractive_indices": [2.236, 2.265, 2.282], "birefringence": 0.047, "reflectance_below_the_gap": 0.15, "electronic_polarisability_Å3_per_formula_unit": 33.6, "electronic_permittivity_tensor": [[5.13, 0, 0], [0, 5.0, 0], [0, 0, 5.21]], "born_charges_e": [{"site": "Ba", "mean": 2.78, "tensor": [[2.84, -0.08, 0], [-0.12, 2.73, 0], [0, 0, 2.78]]}, {"site": "Nd", "mean": 4.11, "tensor": [[3.97, 0, 0], [0, 4.28, 0], [0, 0, 4.06]]}, {"site": "Fe1", "mean": 3.5, "tensor": [[4.14, 0, 0], [0, 2.49, 0], [0, 0, 3.87]]}, {"site": "Fe2", "mean": 4.18, "tensor": [[3.95, 0, 0], [0, 4.27, 0], [0, 0, 4.33]]}, {"site": "O1", "mean": -2.76, "tensor": [[-2.3, 0, 0], [0, -3.58, 0], [0, 0, -2.4]]}, {"site": "O2", "mean": -2.57, "tensor": [[-2.37, 0, 0], [0, -1.9, 0], [0, 0, -3.43]]}, {"site": "O3", "mean": -2.78, "tensor": [[-2.27, 0, 0], [0, -2.28, 0], [0, 0, -3.79]]}, {"site": "O4", "mean": -2.51, "tensor": [[-1.99, 0, 0], [0, -3.6, 0], [0, 0, -1.94]]}, {"site": "O5", "mean": -2.67, "tensor": [[-3.56, 0.14, 0], [0.45, -2.1, 0], [0, 0, -2.35]]}]}, "ground_state": {"method": "r²SCAN+U", "program": "our DFT code", "energy_above_hull_meV_per_atom": 2, "magnetic_order_without_4f_moments": "antiferromagnetic"}, "run_times": {"this_property": ["Our DFT code, HSE06 single point (38 atoms, 16 k-points, spin-polarised): 9.1 min on 16 vCPUs (Intel Xeon).", "Our DFT code, HSE06 DFPT permittivity and Born charges with their ground state (38 atoms, 16 k-points, spin-polarised): 82 min on 32 vCPUs (Intel Xeon).", "Together these used 46 vCPU-hours."]}}